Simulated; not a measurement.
{"formula": "CrPd5Se", "space_group": "P4/mmm", "property": "Bader charges", "method": {"name": "r²SCAN, with Bader's analysis of the density", "program": "our DFT code", "known_error": "In our tests on over 100 crystals, our DFT code's and VASP's mean charges of an element differed by 0.01 e in the median, and by about 0.3 e at most, in perchlorates, where our DFT code's match a calculation with all the electrons."}, "notes": ["Sites are numbered by element in the order of the structure's list, and are given only where an element's atoms differ by 0.05 e or more.", "A Bader charge is not an oxidation state: in a salt it's usually smaller, and in an alloy it also counts how the atoms share the space.", "Our own script averages the atoms' charges, and gives any maximum of the density on a bond between two like atoms of a non-metal or metalloid to those atoms.", "Electrons between the atoms, as in an electride, count as an atom's unless the density has a maximum there.", "The remaining notes are on the crystal's structure and ground state.", "r²SCAN can give a metal moments that are too large, or that the real one lacks, and can choose the wrong order."], "structure": {"cell": {"a": 3.96, "c": 7.102}, "sites": [["Cr", "1a", 0, 0, 0], ["Pd", "1c", 0.5, 0.5, 0], ["Pd", "4i", 0, 0.5, 0.2733], ["Se", "1d", 0.5, 0.5, 0.5]], "relaxed_in": "r²SCAN", "starting_structure": "a calculated one from the Alexandria database"}, "values": {"mean_charges_e": {"Cr": 1.0, "Pd": -0.18, "Se": -0.12}, "charges_of_unlike_sites_e": {"Pd1": -0.34, "Pd2": -0.13}, "mean_basin_volumes_Å3": {"Cr": 11.0, "Pd": 16.8, "Se": 16.4}}, "ground_state": {"method": "r²SCAN", "program": "our DFT code", "energy_above_hull_meV_per_atom": 45, "magnetic_order": "antiferromagnetic"}, "run_times": {"this_property": ["Our DFT code, r²SCAN single point with Bader charges (14 atoms, 392 k-points, spin-polarised): 38 s on 16 vCPUs (AMD EPYC)."]}}